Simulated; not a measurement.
{"formula": "Zn5TeSe4", "space_group": "I-4m2", "property": "Raman spectrum", "method": {"name": "harmonic modes at Γ, from force constants, Born charges and Raman tensors by perturbation theory in r²SCAN, with Placzek's formula for a powder's areas at 532 nm and 300 K, off resonance", "program": "The DFT code, with our own scripts for the modes, their symmetries and their areas", "known_error": "In our tests on 40 insulators, half of 110 measured Raman lines were met within 1.4%, and nine in ten within 7%; the line of largest area was the one that is measured strongest in 8 of 10 crystals (whose spectra we took from memory), and no efficiency was set against a measured one."}, "notes": ["Strongest means of largest area. Widths aren't calculated, and a narrow line may stand taller.", "Only a few kinds of bond are examined in naming a mode's motion, so it may also stretch others.", "Polar modes are given at their transverse frequencies, with only the Raman area that is scattered within about 15 cm⁻¹ of those. Their longitudinal and oblique waves scatter at other frequencies, and are left out of the lines, the total and the shares.", "The values leave out spin–orbit coupling.", "The remaining notes are on the crystal's structure and ground state.", "The gap in r²SCAN is typically 20 to 30% too narrow, by our tests.", "With spin–orbit coupling a gap in r²SCAN is usually too narrow, so it needn't be nearer the real one than the gap without."], "caution": "Some of these results are doubtful; see the notes after them.", "values": {"lines_allowed_by_symmetry": 18, "strongest_line_cm-1": 235, "strongest_line_percent_of_area": 36, "strongest_line_efficiency_1e-9_per_cm_per_sr": 52, "total_efficiency_1e-9_per_cm_per_sr": 150, "lines": [{"frequency_cm-1": 48, "symmetry": "E", "area_percent_of_strongest": null, "kinetic_energy_and_motion": "Zn 46%, Te 31%, Se 23%"}, {"frequency_cm-1": 53, "symmetry": "E", "area_percent_of_strongest": 3, "kinetic_energy_and_motion": "Zn 52%, Se 42%"}, {"frequency_cm-1": 66, "symmetry": "E", "area_percent_of_strongest": 5, "kinetic_energy_and_motion": "Zn 59%, Se 35%"}, {"frequency_cm-1": 72, "symmetry": "E", "area_percent_of_strongest": 1, "kinetic_energy_and_motion": "Zn 62%, Se 37%"}, {"frequency_cm-1": 86, "symmetry": "B2", "area_percent_of_strongest": 5, "kinetic_energy_and_motion": "Zn 39%, Te 31%, Se 30%"}, {"frequency_cm-1": 92, "symmetry": "A1", "area_percent_of_strongest": 28, "kinetic_energy_and_motion": "Se 54%, Zn 46%"}, {"frequency_cm-1": 157, "symmetry": "B2", "area_percent_of_strongest": 6, "kinetic_energy_and_motion": "Se 39%, Zn 34%, Te 27%"}, {"frequency_cm-1": 165, "symmetry": "A1", "area_percent_of_strongest": 38, "kinetic_energy_and_motion": "Se 57%, Zn 43%"}, {"frequency_cm-1": 187, "symmetry": "E", "area_percent_of_strongest": 1, "kinetic_energy_and_motion": "Zn 61%, Te 38%; stretches Zn–Te"}, {"frequency_cm-1": 197, "symmetry": "B2", "area_percent_of_strongest": 3, "kinetic_energy_and_motion": "Zn 61%, Se 28%; stretches Zn–Se"}, {"frequency_cm-1": 197, "symmetry": "E", "area_percent_of_strongest": 6, "kinetic_energy_and_motion": "Se 53%, Zn 46%; stretches Zn–Se"}, {"frequency_cm-1": 200, "symmetry": "E", "area_percent_of_strongest": 6, "kinetic_energy_and_motion": "Zn 51%, Se 48%; stretches Zn–Se"}, {"frequency_cm-1": 202, "symmetry": "E", "area_percent_of_strongest": "<1", "kinetic_energy_and_motion": "Se 57%, Zn 43%; stretches Zn–Se"}, {"frequency_cm-1": 205, "symmetry": "E", "area_percent_of_strongest": 2, "kinetic_energy_and_motion": "Se 62%, Zn 38%; stretches Zn–Se"}, {"frequency_cm-1": 206, "symmetry": "B2", "area_percent_of_strongest": 8, "kinetic_energy_and_motion": "Zn 67%, Se 24%; stretches Zn–Se"}, {"frequency_cm-1": 213, "symmetry": "A1", "area_percent_of_strongest": 59, "kinetic_energy_and_motion": "Zn 57%, Se 43%"}, {"frequency_cm-1": 230, "symmetry": "B2", "area_percent_of_strongest": 9, "kinetic_energy_and_motion": "Zn 56%, Se 37%; stretches Zn–Se"}, {"frequency_cm-1": 235, "symmetry": "A1", "area_percent_of_strongest": 100, "kinetic_energy_and_motion": "Zn 55%, Se 45%; stretches Zn–Se"}], "optical_modes_by_where_symmetry_allows_them": {"Raman": "4A1", "Raman and infrared": "5B2 + 9E"}, "mean_electronic_permittivity": 6.75}, "structure": {"cell": {"a": 4.078, "c": 28.681}, "sites": [["Zn", "2a", 0, 0, 0], ["Zn", "4e", 0, 0, 0.1937], ["Zn", "4e", 0, 0, 0.4033], ["Te", "2c", 0, 0.5, 0.25], ["Se", "4f", 0, 0.5, 0.0483], ["Se", "4f", 0, 0.5, 0.6451]], "relaxed_in": "r²SCAN", "starting_structure": "a calculated one from the Materials Project"}, "ground_state": {"method": "r²SCAN", "program": "dft", "energy_above_hull_meV_per_atom": 15, "magnetic_order": "none"}, "notes_on_the_results": {"notes": ["Its lines under 50 cm⁻¹ aren't counted among the strongest, in the shares or in the efficiencies. They lie close to the laser's own line, and their areas go nearly as the inverse square of an unsure frequency. As calculated, and in percent of the strongest line above 50 cm⁻¹, the area is 7 at 48 cm⁻¹.", "In the vibration at 235 cm⁻¹, with the largest move of an atom taken as 0.1 Å, the first-order changes of length include −0.09 to +0.11 Å for Zn–Se (2.47 Å long) and +0.04 Å for Zn–Te (2.60 Å long).", "For the three strongest lines above 50 cm⁻¹, the sites with at least 15% of the kinetic energy are: Zn3 (37%), Se2 (34%) and Zn2 (17%) in the A1 line at 235 cm⁻¹; Zn2 (40%), Se1 (33%) and Zn3 (17%) in the A1 line at 213 cm⁻¹; Se1 (40%), Zn2 (31%) and Se2 (17%) in the A1 line at 165 cm⁻¹. An element's sites are numbered in the structure's order.", "With a least direct gap of only 1.58 eV in r²SCAN, the Raman strengths are rough, and in our test a gap of 1.2 eV gave ZnO the wrong strongest line. They grow fast as a gap narrows, so any error in the gap shows in them, and a laser of 2.33 eV that is near the real gap, or above it, gives other strengths, by resonance.", "A separate calculation of its harmonic spectrum, by frozen waves, found no imaginary mode at its own wavevectors."]}, "run_times": {"this_property": ["r²SCAN DFPT Γ-point phonons, permittivity and Born charges with their ground state (10 atoms, 81 k-points, 392-point k-mesh for the density and further k-points of its own for the field's response): 68 s on 16 vCPUs (AMD EPYC).", "r²SCAN DFPT Raman tensors and χ⁽²⁾ with their ground state (10 atoms, 49 k-points, 392-point k-mesh for the density and further k-points of its own for the field's response): 4.7 min on 16 vCPUs (AMD EPYC).", "Together these used 93 vCPU-minutes."]}}